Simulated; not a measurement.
{"property": "formation energy and charge levels of a defect in a 2D semiconductor or insulator", "host": "monolayer MoSe₂ (2H)", "formula": "MoSe2", "defect": "Al on a site of Mo beside an adatom of H", "symbol": "Al_Mo–H_ad", "series": ["Atoms on a site of Mo, beside an adatom of H, in monolayer MoSe₂, with what is put in changing", "Monolayers with Al on the site of a cation beside H as an adatom, with the host changing"], "method": "Plane-wave PAW DFT in our DFT code, on a free-standing monolayer that repeats only in its plane, with no symmetry and no vibrations. r²SCAN+rVV10 made 110 rough relaxations in a cell of 48 sites at one k-point, from different sites, remade bonds, random moves and net spins, and from the lowest neutral shapes among 120 relaxations in a learned potential. The search had no starts from the learned potential PET-MAD. In 3,051 other cases its starts gave a neutral form over 0.1 eV (4% of a typical gap) below the other first starts' in 1.0%, and such a form of another defect in 2.4%. That test covered only neutral states. r²SCAN+rVV10 relaxed the lowest few at each charge in the main cell of 108 sites at Γ, and HSE06, which has no dispersion here, relaxed the lowest few of those, and each charge's shape at the next. r²SCAN+rVV10 also tried HSE06's lowest. rev-vdW-DF2 relaxed only r²SCAN+rVV10's lowest, or failing that HSE06's. Each of these three functionals has its own lattice, which is held. Forces were brought under 0.025 eV/Å. The charges from −2 to +2 were tried. The screened hybrid is a single point on HSE06's structure. It is r²SCAN with a share of exact exchange that follows the sheet's calculated screening, from 6% at short range to 100% at long range. Spin–orbit coupling is only in the values that name it, which are single points with any moment along the normal. Each listed charge's lowest state in the main cell was tested by our DFT code's search for lower electronic states. A charged cell is corrected to a lone defect by our own form of the dielectric-slab correction (after Komsa and others, Phys. Rev. X 4, 031044), with r²SCAN+rVV10's static polarisabilities and the far atoms' potentials.", "lab_check_and_known_error": "This kind missed its lab check for levels, sites and ionisation energies, and passed it for the type of doping. The levels were measured by tunnelling in Mo and W dichalcogenides on substrates, while these sheets are free, and are themselves uncertain by 0.1 to 0.35 eV. With spin–orbit shifts added, HSE06's one-electron levels missed 21 measured depths by 0.30 eV on average (14% of the gap, against a mark of 10%), mostly by being shallower, and ordered 87% of clearly different pairs rightly. Its charge transition levels missed 12 by 0.29 eV (15%), the screened hybrid's by 0.27 (14%), and both ordered only 55% rightly. HSE06 had the measured type of doping in 24 of 26 cases, and the site, shape or spin in 10 of 14, some of them measured on thicker crystals, and two hosts' ionisation energies missed by 3% on average. Before doubtful measurements were set aside those were 25 of 29, 10 of 15 and, for three hosts, 6%. No formation energy was checked against a measurement. In r²SCAN+rVV10, and mostly in Mo and W dichalcogenides, a cell about twice as large moved formation energies and levels by 0.02 eV on average (under 1% of the mean energy or gap), though a shallow carrier's can move by 0.2. In that functional VASP repeated 49 formation energies to 0.02 eV on average (0.7% of their mean size), and 99 levels to under 0.01 eV (0.3% of the gap). In 59 cases from across this kind, a search with three times the starts found an HSE06 state that was over 0.1 eV lower (4% of a typical gap) at 10 of 195 charges, by up to 0.85 eV, though at none in a Mo or W dichalcogenide.", "definitions": "A defect counts as named while its guests stay near their sites and no other atom leaves its own by most of a bond. Other defects of the same atoms, such as swaps, weren't searched in full. Charge transition levels are thermodynamic, between the lowest shapes and spins found at each charge, and include the weakly screened energy of charging a sheet in vacuum. Of the band gaps, only the screened hybrid's and G₀W₀'s have that energy too, so a level just beyond another method's edge (a negative depth) can be inside a free sheet's gap. The screened hybrid's depths can be a few tenths of an eV too large, as its gap is mostly wider than G₀W₀'s and lacks spin–orbit coupling. A substrate or a dielectric would narrow the gap, and make donors and acceptors shallower. A carrier spreads over the cell if its mean weight on the outer half of the atoms is over 60% of that on all. A charge that is only such a carrier isn't counted, and a method that doesn't hold a charge has no value for its levels. A defect that is positive at mid-gap acts as a donor, and one that is negative as an acceptor, while a neutral one may still be a deep trap. There two charges are given where a level lies within 0.1 eV, and a neutral defect's spread carrier counts as given up. The screening length is 2π times the in-plane polarisability. One-electron levels are Kohn–Sham eigenvalues above that method's valence band, aligned by the far atoms with no charge correction. They're among the ten bands on either side of the last filled one, less those that spread over the cell. Without spin or spin–orbit coupling each holds two electrons. HSE06's solid reservoirs have r²SCAN+rVV10's cells, which are scaled to its own minimum unless they hold layers, chains or molecules. In a limit that is rich in one of the host's elements, the monolayer sets the other's, and no further compound is considered. A method in which the monolayer is unstable against its elements has no such limits. Heights count from the bent sheet, and nearest atoms are in Å from the defect's middle, with z along the normal. Moments are Hirshfeld's. A small v is a vacancy.", "notes": ["Al_Mo–H_ad(+1) has another spin within 0.05 eV in HSE06, so its spin is undecided.", "Al_Mo–H_ad(0) has another spin within 0.05 eV in HSE06, so its spin is undecided.", "Al_Mo–H_ad(-1) has opposed moments in HSE06, which favours them, so it may be a broken-symmetry stand-in for the true spin state. Its largest moment is 0.6 μB there, and 0.5 in r²SCAN+rVV10.", "In HSE06 the level to the charge +2 lies well inside the valence band, and isn't listed.", "In HSE06 the charge -2 is stable over less than 0.15 eV, which is within the method's error."], "host_values": {"lattice_constants_Å": {"HSE06": [3.281], "r²SCAN+rVV10": [3.304], "rev-vdW-DF2": [3.304]}, "bonds_in_HSE06_Å": {"Mo–Se": [2.51]}, "band_gap_eV": {"HSE06": 1.98, "screened hybrid": 2.44, "r²SCAN+rVV10": 1.57, "rev-vdW-DF2": 1.49, "r²SCAN+rVV10 with spin–orbit coupling": 1.46, "G₀W₀ from r²SCAN, on HSE06's structure": 2.18}, "valence_band_from_the_vacuum_eV": {"HSE06": -5.72, "screened hybrid": -5.99, "r²SCAN+rVV10": -5.58, "rev-vdW-DF2": -5.53, "r²SCAN+rVV10 with spin–orbit coupling": -5.48}, "static_screening_length_in_r²SCAN+rVV10_Å": 49.5, "carriers_trapped_by_the_perfect_sheet": {"about": "In the same cells and methods, the sheet with no defect was searched for a pair of holes or of electrons that traps itself, from joined atoms and broken bonds, and in HSE06 for a single carrier, from a few distortions. A positive depth means that they are lower trapped than in the band, and a negative one that the state is metastable. No barrier to trapping was calculated, and none of this was checked against a measurement.", "states": [{"carriers": "an electron", "structure_in_HSE06": "No bond is made or broken. The largest moment is 0.53 μB, on Mo.", "transition": "(0/-1)", "below_the_conduction_band_eV": {"HSE06": -0.29, "screened hybrid": -0.07}}]}, "formation_energy_eV_per_formula_unit": {"HSE06": -2.31, "r²SCAN+rVV10": -2.05, "rev-vdW-DF2": -1.85}}, "formation_energy_when_neutral_eV": {"from fcc Al, H₂ gas and bcc Mo": {"HSE06": 2.82, "r²SCAN+rVV10": 2.66, "rev-vdW-DF2": 2.8}, "on the two limits": "They are lower bounds, since a guest's own compounds with the host's elements may form first, which can raise them by several eV.", "Mo-rich, with Al from fcc Al and H from H₂ gas": {"HSE06": 2.82, "r²SCAN+rVV10": 2.66, "rev-vdW-DF2": 2.8}, "Se-rich, with Al from fcc Al and H from H₂ gas": {"HSE06": 0.51, "r²SCAN+rVV10": 0.61, "rev-vdW-DF2": 0.95}}, "energy_to_part_it_into_its_two_neutral_defects_eV": {"HSE06": 1.8, "r²SCAN+rVV10": 1.76, "rev-vdW-DF2": 1.76}, "charge_with_the_Fermi_level_at_mid_gap": {"HSE06": "0", "screened hybrid": "0", "r²SCAN+rVV10": "0", "rev-vdW-DF2": "0 or -1"}, "charges_stable_within_the_gap": {"HSE06": [1, 0, -1, -2], "screened hybrid": [1, 0, -1, -2]}, "charge_transition_levels": [{"transition": "(+1/0)", "from_the_vacuum_eV": {"HSE06": -5.57, "screened hybrid": -5.59, "r²SCAN+rVV10": -5.6, "rev-vdW-DF2": -5.62, "r²SCAN+rVV10 with spin–orbit coupling": -5.59}, "above_the_valence_band_eV": {"HSE06": 0.15, "screened hybrid": 0.39, "r²SCAN+rVV10": -0.02, "rev-vdW-DF2": -0.09, "r²SCAN+rVV10 with spin–orbit coupling": -0.11}, "below_the_conduction_band_eV": {"HSE06": 1.82, "screened hybrid": 2.04, "r²SCAN+rVV10": 1.59, "rev-vdW-DF2": 1.58, "r²SCAN+rVV10 with spin–orbit coupling": 1.57}}, {"transition": "(0/-1)", "from_the_vacuum_eV": {"HSE06": -4.57, "screened hybrid": -4.57, "r²SCAN+rVV10": -4.61, "rev-vdW-DF2": -4.73, "r²SCAN+rVV10 with spin–orbit coupling": -4.61}, "above_the_valence_band_eV": {"HSE06": 1.15, "screened hybrid": 1.41, "r²SCAN+rVV10": 0.97, "rev-vdW-DF2": 0.8, "r²SCAN+rVV10 with spin–orbit coupling": 0.87}, "below_the_conduction_band_eV": {"HSE06": 0.83, "screened hybrid": 1.02, "r²SCAN+rVV10": 0.6, "rev-vdW-DF2": 0.69, "r²SCAN+rVV10 with spin–orbit coupling": 0.59}}, {"transition": "(-1/-2)", "from_the_vacuum_eV": {"HSE06": -3.83, "screened hybrid": -3.84, "r²SCAN+rVV10": -3.87, "rev-vdW-DF2": -3.91, "r²SCAN+rVV10 with spin–orbit coupling": -3.87}, "above_the_valence_band_eV": {"HSE06": 1.9, "screened hybrid": 2.15, "r²SCAN+rVV10": 1.71, "rev-vdW-DF2": 1.62, "r²SCAN+rVV10 with spin–orbit coupling": 1.61}, "below_the_conduction_band_eV": {"HSE06": 0.08, "screened hybrid": 0.29, "r²SCAN+rVV10": -0.14, "rev-vdW-DF2": -0.13, "r²SCAN+rVV10 with spin–orbit coupling": -0.15}}], "agreement_of_the_methods": "HSE06, r²SCAN+rVV10 and rev-vdW-DF2 agree on the sign of the formation energy from the elements, and span 0.16 eV, or 6% of the largest. HSE06, screened hybrid, r²SCAN+rVV10 and rev-vdW-DF2 agree on its charge at mid-gap, though a level lies close to there. From the vacuum, the 4 functionals' (+1/0) levels span 0.05 eV, or 3% of HSE06's gap. From the vacuum, the 4 functionals' (0/-1) levels span 0.16 eV, or 8% of HSE06's gap. From the vacuum, the 4 functionals' (-1/-2) levels span 0.08 eV, or 4% of HSE06's gap.", "states": [{"charge": 1, "method": "HSE06", "net_spin_μB": 3, "structure": "One Al lies 0.28 Å along the normal and 0.40 Å sideways from a site of Mo, with 5 Se at 2.43 (×2), 2.45 and 2.49 (×2) Å and 2 Mo at 3.07 Å. From it, that site's other neighbours are 1 Se at 3.21 Å. One H lies 1.25 Å beyond the sheet's outer plane of atoms, leaning from its nearest atom, with 1 Se at 1.48 Å. The Al and the H are 4.67 Å apart.", "largest_moments_μB": ["Mo 0.53", "Mo 0.53", "Mo 0.43", "Mo 0.43", "Mo 0.36", "Mo 0.36", "Al 0.08"], "Bader_charges_e": ["Al +2.21", "H -0.06"], "one_electron_levels_in_the_gap_eV": {"HSE06": ["1.47: up, empty, 74% on Mo, 26% on Se", "1.74: up, empty, 59% on Mo, 38% on Se", "1.91: up, empty, 59% on Mo, 39% on Se", "0.83: down, empty, 62% on Mo, 34% on Se, 5% on Al", "1.06 (×2): down, empty, 69% on Mo, 28% on Se"], "r²SCAN+rVV10 with spin–orbit coupling": ["0.34: empty", "0.53: empty", "0.56: empty", "1.06: empty", "1.29: empty", "1.44: empty"]}, "charge_correction_eV": 0.73, "nearest_atoms": ["Al 0.00 -1.67 -0.29", "H 0.00 1.67 2.97", "Se 0.00 0.75 1.82", "Se 0.00 0.55 -1.31", "Se 1.65 -2.22 1.50", "Se -1.65 -2.22 1.50", "Se 1.81 -2.30 -1.79", "Se -1.81 -2.30 -1.79", "Se 1.68 3.56 1.76", "Se -1.68 3.56 1.76", "Mo 1.73 -4.21 -0.09", "Mo -1.73 -4.21 -0.09", "Mo 1.71 1.69 0.14", "Mo -1.71 1.69 0.14", "Mo -3.40 -1.29 -0.04", "Mo 3.40 -1.29 -0.04", "Se 0.00 -5.09 -1.71", "Se 3.34 0.58 1.68", "Se -3.34 0.58 1.68", "Se 0.00 -5.05 1.55"], "next_states_found": [{"higher_by_eV": {"HSE06": 0.02}, "net_spin_μB": 1, "structure": "One Al lies 0.28 Å along the normal and 0.39 Å sideways from a site of Mo, with 5 Se at 2.43 (×2), 2.45 and 2.49 (×2) Å and 2 Mo at 3.08 Å. From it, that site's other neighbours are 1 Se at 3.21 Å. One H lies 1.25 Å beyond the sheet's outer plane of atoms, leaning from its nearest atom, with 1 Se at 1.48 Å. The Al and the H are 4.67 Å apart. Its moments are opposed (a broken-symmetry state), so this isn't a true gap between multiplets."}, {"higher_by_eV": {"HSE06": 0.14}, "net_spin_μB": 3, "structure": "One Al lies 0.29 Å along the normal and 0.39 Å sideways from a site of Mo, with 5 Se at 2.43 (×3) and 2.51 (×2) Å and 2 Mo at 3.08 Å. From it, that site's other neighbours are 1 Se at 3.53 Å. One H lies 1.78 Å along the normal and 0.82 Å sideways from a site of Mo, with 1 Se at 1.48 Å. The Al and the H are 2.44 Å apart."}]}, {"charge": 0, "method": "HSE06", "net_spin_μB": 2, "structure": "One Al lies 0.28 Å along the normal and 0.52 Å sideways from a site of Mo, with 5 Se at 2.42 (×2), 2.47 (×2) and 2.51 Å and 2 Mo at 2.92 Å. From it, that site's other neighbours are 1 Se at 3.33 Å. One H lies 1.24 Å beyond the sheet's outer plane of atoms, leaning from its nearest atom, with 1 Se at 1.48 Å. The Al and the H are 4.79 Å apart.", "largest_moments_μB": ["Mo 0.58", "Mo 0.58", "Mo 0.32", "Mo 0.32", "Mo 0.07", "Mo 0.07", "Mo -0.05"], "Bader_charges_e": ["Al +2.20", "H -0.08"], "one_electron_levels_in_the_gap_eV": {"HSE06": ["0.09: up, filled, 70% on Mo, 29% on Se", "0.13: up, filled, 64% on Mo, 32% on Se", "1.67: up, empty, 72% on Mo, 27% on Se", "1.81: up, empty, 58% on Mo, 39% on Se", "0.14: down, filled, 63% on Mo, 32% on Se", "1.12: down, empty, 69% on Mo, 27% on Se", "1.24: down, empty, 67% on Mo, 31% on Se"], "r²SCAN+rVV10 with spin–orbit coupling": ["0.01: filled", "0.08: filled", "0.11: filled", "0.61: empty", "0.71: empty", "1.23: empty", "1.36: empty"]}, "nearest_atoms": ["Al 1.52 0.88 -0.29", "H -1.52 -0.88 2.97", "Se -0.69 -0.40 1.84", "Se -0.48 -0.28 -1.26", "Se 2.85 -0.45 -1.81", "Se 1.04 2.70 -1.81", "Se 2.70 -0.34 1.51", "Se 1.06 2.51 1.51", "Se -2.30 -3.27 1.77", "Se -3.98 -0.35 1.77", "Mo 2.78 3.51 -0.10", "Mo 4.43 0.65 -0.10", "Mo -2.36 0.59 0.15", "Mo -0.67 -2.34 0.15", "Mo -0.59 3.57 -0.03", "Mo 2.79 -2.30 -0.03", "Se 4.40 2.54 -1.74", "Se -2.19 2.57 1.68", "Se 1.13 -3.19 1.68", "Se 4.36 2.52 1.57"], "next_states_found": [{"higher_by_eV": {"HSE06": 0.01}, "net_spin_μB": 0, "structure": "One Al lies 0.29 Å along the normal and 0.51 Å sideways from a site of Mo, with 5 Se at 2.42 (×2) and 2.48 (×3) Å and 2 Mo at 2.93 Å. From it, that site's other neighbours are 1 Se at 3.32 Å. One H lies 1.25 Å beyond the sheet's outer plane of atoms, leaning from its nearest atom, with 1 Se at 1.48 Å. The Al and the H are 4.79 Å apart. Its moments are opposed (a broken-symmetry state), so this isn't a true gap between multiplets."}, {"higher_by_eV": {"HSE06": 0.12}, "net_spin_μB": 2, "structure": "One Al lies 0.30 Å along the normal and 0.52 Å sideways from a site of Mo, with 5 Se at 2.41 (×2) and 2.49 (×3) Å and 2 Mo at 2.93 Å. From it, that site's other neighbours are 1 Se at 3.64 Å. One H lies 1.73 Å along the normal and 0.82 Å sideways from a site of Mo, with 1 Se at 1.49 Å. The sheet bends by 0.1 Å across the cell. The Al and the H are 2.48 Å apart."}]}, {"charge": -1, "method": "HSE06", "net_spin_μB": 1, "structure": "One Al lies 0.27 Å along the normal and 0.49 Å sideways from a site of Mo, with 5 Se at 2.41, 2.43, 2.45 and 2.49 (×2) Å and 2 Mo at 2.95 Å. From it, that site's other neighbours are 1 Se at 3.26 Å. One H lies 1.22 Å beyond the sheet's outer plane of atoms, leaning from its nearest atom, with 1 Se at 1.48 Å. The Al and the H are 4.73 Å apart.", "largest_moments_μB": ["Mo 0.59", "Mo 0.33", "Mo -0.32", "Mo 0.31", "Mo 0.07", "Mo -0.05"], "Bader_charges_e": ["Al +2.21", "H -0.10"], "one_electron_levels_in_the_gap_eV": {"HSE06": ["0.11: up, filled, 67% on Mo, 30% on Se", "0.27: up, filled, 60% on Mo, 35% on Se", "0.43: up, filled, 67% on Mo, 30% on Se", "1.76: up, empty, 66% on Mo, 33% on Se", "0.25: down, filled, 61% on Mo, 35% on Se", "0.51: down, filled, 67% on Mo, 30% on Se", "1.26: down, empty, 68% on Mo, 30% on Se"], "r²SCAN+rVV10 with spin–orbit coupling": ["0.09: filled", "0.20 (×2): filled", "0.45: filled", "0.48: filled", "0.74: empty", "1.35: empty"]}, "charge_correction_eV": 0.7, "nearest_atoms": ["Al -0.01 -1.73 -0.28", "H 0.01 1.73 2.94", "Se 0.02 0.77 1.81", "Se 0.00 0.55 -1.28", "Se 1.61 -2.15 1.51", "Se 1.79 -2.23 -1.80", "Se -1.83 -2.26 -1.80", "Se -1.67 -2.18 1.51", "Se 1.68 3.60 1.75", "Se -1.68 3.61 1.77", "Mo 1.65 -4.16 -0.09", "Mo -1.67 -4.17 -0.09", "Mo -1.68 1.74 0.14", "Mo 1.72 1.72 0.14", "Mo 3.38 -1.23 -0.03", "Mo -3.41 -1.29 -0.03", "Se 0.00 -5.07 -1.73", "Se 3.34 0.62 1.69", "Se -3.32 0.60 1.67", "Se -0.01 -5.03 1.57"], "next_states_found": [{"higher_by_eV": {"HSE06": 0.13}, "net_spin_μB": 1, "structure": "One Al lies 0.29 Å along the normal and 0.49 Å sideways from a site of Mo, with 5 Se at 2.40, 2.42, 2.47 (×2) and 2.50 Å and 2 Mo at 2.96 Å. From it, that site's other neighbours are 1 Se at 3.57 Å. One H lies 1.72 Å along the normal and 0.78 Å sideways from a site of Mo, with 1 Se at 1.49 Å. The Al and the H are 2.41 Å apart. Its moments are opposed (a broken-symmetry state), so this isn't a true gap between multiplets."}]}, {"charge": -2, "method": "HSE06", "net_spin_μB": 0, "structure": "One Al lies 0.25 Å along the normal and 0.49 Å sideways from a site of Mo, with 5 Se at 2.42 (×2) and 2.46 (×3) Å and 2 Mo at 2.97 Å. From it, that site's other neighbours are 1 Se at 3.20 Å. One H lies 1.19 Å beyond the sheet's outer plane of atoms, leaning from its nearest atom, with 1 Se at 1.48 Å. The Al and the H are 4.68 Å apart.", "Bader_charges_e": ["Al +2.22", "H -0.11"], "one_electron_levels_in_the_gap_eV": {"HSE06": ["0.43: filled, 59% on Mo, 36% on Se, 5% on Al", "0.56: filled, 67% on Mo, 29% on Se", "0.62: filled, 66% on Mo, 32% on Se"], "r²SCAN+rVV10 with spin–orbit coupling": ["0.35 (×2): filled", "0.52 (×2): filled", "0.58 (×2): filled"]}, "charge_correction_eV": 2.86, "nearest_atoms": ["Al 0.00 -1.72 -0.27", "H 0.00 1.72 2.90", "Se 0.00 0.74 1.79", "Se 0.00 0.53 -1.29", "Se -1.64 -2.17 1.51", "Se 1.64 -2.17 1.51", "Se 1.81 -2.24 -1.79", "Se -1.81 -2.23 -1.79", "Se 1.67 3.58 1.74", "Se -1.68 3.58 1.74", "Mo 1.69 -4.15 -0.08", "Mo -1.69 -4.15 -0.08", "Mo 1.72 1.70 0.13", "Mo -1.72 1.70 0.13", "Mo 3.39 -1.22 -0.03", "Mo -3.40 -1.22 -0.03", "Se 0.00 -5.04 -1.71", "Se 3.34 0.63 1.68", "Se -3.34 0.63 1.68", "Se 0.00 -5.01 1.56"], "next_states_found": [{"higher_by_eV": {"HSE06": 0.15}, "net_spin_μB": 0, "structure": "One Al lies 0.27 Å along the normal and 0.47 Å sideways from a site of Mo, with 5 Se at 2.42 (×2), 2.45 and 2.48 (×2) Å and 2 Mo at 2.98 Å. From it, that site's other neighbours are 1 Se at 3.50 Å. One H lies 1.72 Å along the normal and 0.74 Å sideways from a site of Mo, with 1 Se at 1.49 Å. The Al and the H are 2.37 Å apart."}]}], "lowest_neutral_shapes_of_the_search": [{"method": "r²SCAN+rVV10, roughly, in the small cell", "above_the_lowest_eV": 0.0, "net_spin_μB": 2, "structure": "One Al lies 0.30 Å along the normal and 0.52 Å sideways from a site of Mo, with 5 Se at 2.41 (×2), 2.48 (×2) and 2.52 Å and 2 Mo at 2.94 Å. From it, that site's other neighbours are 1 Se at 3.36 Å. One H lies 1.25 Å beyond the sheet's outer plane of atoms, leaning from its nearest atom, with 1 Se at 1.48 Å. The Al and the H are 4.84 Å apart."}, {"method": "r²SCAN+rVV10, roughly, in the small cell", "above_the_lowest_eV": 0.09, "net_spin_μB": 2, "structure": "One Al lies 0.30 Å along the normal and 0.53 Å sideways from a site of Mo, with 5 Se at 2.42 (×2) and 2.49 (×3) Å and 2 Mo at 2.92 Å. From it, that site's other neighbours are 1 Se at 3.67 Å. One H lies 1.75 Å along the normal and 0.85 Å sideways from a site of Mo, with 1 Se at 1.49 Å. The Al and the H are 2.50 Å apart."}, {"method": "r²SCAN+rVV10, roughly, in the small cell", "above_the_lowest_eV": 1.12, "net_spin_μB": 0, "structure": "One Al lies 0.11 Å sideways from a site of Mo, with 6 Se at 2.45, 2.51 (×2), 2.53, 2.57 and 2.62 Å. One H lies 0.22 Å beyond the sheet's outer plane of atoms, with 1 Se at 1.59 Å and 1 Mo at 1.93 Å. The Al and the H are 3.61 Å apart."}], "run_times": ["r²SCAN+rVV10 single point in our DFT code (48 atoms): 16 s on 4 vCPUs (AMD EPYC).", "r²SCAN+rVV10 rough relaxations of the search, up to eight in turn, in our DFT code, 18 runs (49 atoms): 194 to 1,289 s each on 4 vCPUs (AMD EPYC 9755).", "relaxations with a learned potential, and not DFT (49 atoms): 9 s on one shared H100.", "r²SCAN+rVV10 single point in our DFT code, 7 runs (108 to 109 atoms): 47 to 256 s each on 16 vCPUs (AMD EPYC, AMD EPYC 9755, Intel Xeon 6975P-C).", "r²SCAN+rVV10 relaxation in our DFT code, 14 runs (109 atoms): 150 to 824 s each on 16 vCPUs (AMD EPYC 9755, Intel Xeon 6975P-C).", "HSE06 single point in our DFT code (108 atoms): 20 s on one H200.", "HSE06 relaxation in our DFT code, 12 runs (109 atoms): 17 to 40 s each on one H100.", "HSE06 search for a lower electronic state in our DFT code, 5 runs (109 atoms): 68 to 362 s each on one H100.", "r²SCAN+rVV10 search for a lower electronic state in our DFT code, 6 runs (109 atoms): 676 to 2,078 s each on 16 vCPUs (AMD EPYC 9755, Intel Xeon Platinum 8488C).", "screened hybrid single point in our DFT code (108 atoms): 43 s on one H200.", "screened hybrid single point with a search for a lower electronic state in our DFT code, 5 runs (109 atoms): 78 to 196 s each on one H100.", "rev-vdW-DF2 single point in our DFT code (108 atoms): 37 s on 16 vCPUs (AMD EPYC).", "rev-vdW-DF2 relaxation with a search for a lower electronic state in our DFT code, 5 runs (109 atoms): 123 to 614 s each on 16 vCPUs (AMD EPYC 9755, Intel Xeon 6975P-C).", "r²SCAN+rVV10 spin–orbit single point in our DFT code (108 atoms): 20 s on one H200.", "r²SCAN+rVV10 spin–orbit single point with a search for a lower electronic state in our DFT code, 5 runs (109 atoms): 30 to 73 s each on one H100."]}